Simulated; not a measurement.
{"formula": "BiInTe2", "space_group": "R3m", "property": "surface energy and work function", "of": {"face": "(1 0 -1 1)", "terminations": ["Te, with In at 0.89 Å beneath it as cut", "Te, with Bi at 1.56 Å beneath it as cut"]}, "method": {"name": "r²SCAN+rVV10 on a slab", "program": "dft", "known_error": "In our r²SCAN tests, work functions were 0.2 eV too low on average and up to 0.7 (37 faces of 16 crystals), and five elements' mean surface energies within 21% of measurement; compounds' are untested."}, "notes": ["The surface stress is rough: in our test on one face of a metal, it went from 0.8 to 1.9 N/m with the mesh and the thickness.", "The cut breaks 8.3 In–Te (3.24 to 3.49 Å) and 5.5 Bi–Te (3.12 to 3.19 Å) bonds per nm², for the two new faces together.", "The slab's two sides differ, so its energy and stress are their means, and any pair of numbers is in the order of the terminations.", "The slab is bare and stoichiometric. A learned potential (PET-OMat) chose its cut and starting positions, from which r²SCAN+rVV10 relaxed it, with its middle held. A reconstruction may have been missed, and no other thickness was tried.", "The values leave out spin–orbit coupling."], "caution": "Some of these results are doubtful; see the notes after them.", "structure": {"cell": {"a": 4.412, "c": 24.324}, "sites": [["Bi", "3a", 0, 0, 0], ["In", "3a", 0, 0, 0.1724], ["Te", "3a", 0, 0, 0.4075], ["Te", "3a", 0, 0, 0.5879]], "relaxed_in": "r²SCAN+rVV10", "starting_structure": "a calculated one from the Alexandria database", "slab": {"atoms": 16, "thickness_A": 15.1, "surface_cell": {"a": 4.41, "b": 8.5, "gamma": 105.0}}}, "values": {"mean_surface_energy_J_per_m2": 0.44, "work_function_eV": null, "mean_tensile_surface_stress_averaged_over_directions_N_per_m": 0.5, "outer_atoms_move_out_from_slab_middle_A": [{"Te": -0.01}, {"Te": -0.02}]}, "ground_state": {"method": "r²SCAN+rVV10", "program": "dft", "energy_above_hull_meV_per_atom": 90, "magnetic_order": "none"}, "notes_on_the_results": {"notes": ["The crystal has next to no gap, but the slab has one of 0.58 eV, and its Fermi level is taken at the middle of that. So its levels are unreliable, and aren't given as values.", "Another cut of this face gives 0.44 J/m², as the mean of its two sides.", "The remaining notes are on the crystal's structure and ground state.", "Another structure of this formula, one built by analogy with a form of TlBiTe₂, in space group R-3m, lies 45 meV per atom below the crystal.", "The ground state's bands, in r²SCAN+rVV10, touch or overlap only slightly, and that functional can close a real gap."]}, "run_times": {"this_property": ["The learned potential PET-OMat, first guess at the structure, which DFT may not use (4 atoms): 9 s on 4 vCPUs (AMD EPYC).", "The learned potential PET-OMat, screening and relaxations of candidate slabs, 3 runs (at most 112 atoms): from 43 s (1 face) to 2.4 min (12 faces) on 16 vCPUs (AMD EPYC), summing to 3.9 min.", "r²SCAN+rVV10 relaxation in a fixed cell, 5 runs (cell with vacuum): from 36 s (16 atoms, 45 k-points, 5 steps) to 2.2 min (32 atoms, 25 k-points, 6 steps) on 16 vCPUs (AMD EPYC), summing to 6.5 min.", "r²SCAN+rVV10 single point, 8 runs: from 31 s (8 atoms, 832 k-points) to 95 s (32 atoms, 52 k-points, cell with vacuum) on 16 vCPUs (AMD EPYC), summing to 6.8 min.", "r²SCAN+rVV10 single point, 2 runs (4 atoms, 1,638 k-points): 97 s to 1.7 min each on 4 vCPUs (AMD EPYC).", "r²SCAN+rVV10 single point with band energies, 4 runs (cell with vacuum): from 48 s (16 atoms, 104 k-points, bands at 26 k-points) to 2.5 min (32 atoms, 49 k-points, bands at 20 k-points) on 16 vCPUs (AMD EPYC), summing to 5.7 min.", "Together these used 6.3 vCPU-hours.", "These runs were for 5 cuts of its faces together."]}}